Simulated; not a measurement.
{"formula": "LuMnO3", "space_group": "P6_3cm", "property": "relaxed structure and ground state", "method": {"name": "PBE+D3", "program": "dft", "in_general": "The crystal is relaxed with density functional theory in a plane-wave PAW code, using PBE+D3, with spin. That is PBE, a GGA functional, with the D3(BJ) correction for dispersion forces. DFT starts from a learned potential's guess (PET-MAD or PET-OMat) where that lies near the starting structure, and from the starting structure too where the guess goes far. A few collinear magnetic orders are tried wherever a moment survives, and the relaxation keeps the starting symmetry unless such an order lowers it. All this is at 0 K, for perfectly ordered crystals, without zero-point energy, spin–orbit coupling or a Hubbard U."}, "structure": {"cell": {"a": 6.004, "c": 11.44}, "sites": [["Lu", "2a", 0, 0, 0], ["Lu", "4b", "1/3", "2/3", 0.0487], ["Mn", "6c", 0.3338, 0, 0.278], ["O", "2a", 0, 0, 0.3024], ["O", "4b", "1/3", "2/3", 0.2573], ["O", "6c", 0.3029, 0, 0.1141], ["O", "6c", 0.3632, 0, 0.4414]], "relaxed_in": "PBE+D3", "starting_structure": "a measured one from the Crystallography Open Database", "before_relaxation": {"space_group": "P6_3cm", "cell": {"a": 6.038, "c": 11.361}, "sites": [["Lu", "2a", 0, 0, 0], ["Lu", "4b", "1/3", "2/3", 0.0436], ["Mn", "6c", 0.3355, 0, 0.2747], ["O", "2a", 0, 0, 0.3024], ["O", "4b", "1/3", "2/3", 0.2549], ["O", "6c", 0.307, 0, 0.1097], ["O", "6c", 0.3614, 0, 0.4377]]}}, "values": {"volume_Å3_per_atom": 11.91, "density_g_per_cm3": 7.75, "formation_energy_eV_per_atom": -2.693, "band_gap_eV": 0.6, "least_direct_gap_eV": 0.61, "magnetic_order": "ferrimagnetic", "net_spin_moment_μB_per_formula_unit": 1.33, "largest_atomic_spin_moment_μB": 3.03}, "measured": ["Measured at 293 K: a = 6.038 Å and c = 11.361 Å (Acta Crystallographica E, 2001; COD 2200582). The relaxed volume is 0.4% smaller. In the measured cell, the relaxed fractional coordinates put every atom within 0.04 Å of its measured place."], "notes_on_the_results": {"notes": ["Relaxed LuMnO₃: space group P6_3cm, 30 atoms in the primitive cell, 11.91 Å³ per atom, 7.75 g/cm³", "Neighbours: Lu1 and Lu2 have 7 O at 2.23 to 2.39 Å. Mn has 5 O (2 at 1.88, 2 at 2.01 and 1 at 2.02 Å) [MnO₅ trigonal bipyramid]. O1 and O2 have 3 Mn at 2.01 to 2.02 Å and 1 Lu at 2.26 to 2.39 Å. O3 and O4 have 1 Mn at 1.88 Å and 3 Lu at 2.23 to 2.28 Å. The shortest Lu–Mn distance is 3.24 Å, Mn–Mn 3.46 Å and Lu–Lu 3.47 Å.", "Formation energy: −2.693 eV per atom, from hcp Lu (space group P6_3/mmc), antiferromagnetic γ-Mn (space group I4/mmm, not its usual form) and O₂ molecules.", "Magnetism: undecided, since the lowest states are too close to rank with confidence. One has opposed spins and no net moment, and the results here are for another, which is ferrimagnetic, with a net moment of 1.33 μB per formula unit (μ₀M = 0.261 T). Spins are opposed in 2/3 of the Mn–Mn pairs at 3.47 Å. The moments within atomic spheres, whose radii are about 0.4 of each atom's shortest bond and so grow with it, are Mn 3.03 and −2.91; O4 0.03 and −0.03 μB.", "This is the lowest state found from 13 collinear starts. On the structure relaxed from parallel spins, rougher runs with fewer k-points give the states these energies in meV per Mn, by the share of Mn–Mn pairs that are opposed: this order (2/3 at 3.50 Å and 2/9 at 6.05 Å), −86; 2/3 at 3.50 Å and 28% at 6.05 Å, −86; 2/3 at 3.50 Å and 2/3 at 6.05 Å, −81; 4/9 at 3.50 Å and 4/9 at 6.05 Å, −55; parallel, 0. With each relaxed and with the full k-points, this state lies 93 meV per Mn below parallel spins. The list leaves out further states, from −55 up. In the list, the state at 0 is a metal.", "Band gap (PBE+D3): 0.60 eV, indirect, from a point near k = (0.3, 0, 0) to Γ. Both edges belong to the majority spin. The least direct gap within one spin is 0.61 eV, at Γ. Here k is in the reciprocal axes of the conventional cell."], "on_the_method": {"caveats": ["Its ground state is ferrimagnetic by opposed spins, unequal in size or number, on sites that are all alike in the starting structure."]}}, "run_times": {"this_calculation": ["PBE+D3 single point, 5 runs (30 atoms, spin-polarised): from 28 s (75 k-points, light settings) to 40 s (100 k-points, light settings) on 4 vCPUs (AMD EPYC), summing to 2.8 min.", "PBE+D3 single point, 16 runs (spin-polarised): from 15 s (30 atoms, 75 k-points, light settings) to 85 s (30 atoms, 144 k-points) on 16 vCPUs, summing to 12 min.", "PBE+D3 relaxation, 4 runs (spin-polarised, 6 steps): from 37 s (30 atoms, 75 k-points) to 1.8 min (60 atoms, 45 k-points) on 16 vCPUs, summing to 5.0 min.", "PBE+D3 single point with band energies, 2 runs (30 atoms, 144 k-points, spin-polarised): 46 s (bands at 15 k-points) and 2.5 min (bands at 111 k-points) on 16 vCPUs (AMD EPYC).", "s-dftd3, D3 dispersion energies at several volumes (30 atoms): 1 s on 4 vCPUs (AMD EPYC).", "Together these used 5.6 vCPU-hours."]}}